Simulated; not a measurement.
{"film": "Ni", "face": "Ni(111)", "precursor": "NiCp2", "co_reactants": ["CH3CH2I", "H2"], "abbreviations": {"CpH": "cyclopentadiene, C5H6", "Cp": "cyclopentadienyl, C5H5"}, "about": "A calculated cycle of thermal atomic layer deposition (ALD), in growth on one face of the film itself, so it says nothing of nucleation on another material. Its values are calculated, and use a measurement only where they say so. The precursor and the process may never have been tried, and volatility wasn't calculated. * marks an adsorbed species, (g) a gas and (s) a solid. Formulas show which atoms are joined, and no multiple bonds.", "caveat": "In rev-vdW-DF2's tests of this slab with Cl, CO and an adatom, a finer k-mesh than the energies' moved an energy of adsorption by up to 0.01 eV (0.8%), a wider cell (where the site was the same) by 0.007 eV (0.4%), and more held layers by 0.01 eV (0.6%), where the percentages are of those energies' mean size. r²SCAN+rVV10 makes the clean slab a stronger magnet than rev-vdW-DF2 does (0.81 μB an atom against 0.65), and can stand apart on it: counted from CH₄ and H₂, it puts a C atom 0.48 eV higher, against at most 0.13 on the pure metals without spin.", "series": ["Thermal ALD on Ni(111) with CH3CH2I and then H2, in which the metal's precursor changes", "Thermal ALD on Ni(111) from NiCp2, in which the co-reactant changes", "Thermal ALD from NiCp2 and CH3CH2I and then H2, in which the film or its face changes"], "conditions": "NiCp2 at 10 Pa for 2 s, then CH3CH2I at 100 Pa for 10 s, then H2 at 100 Pa for 10 s, each followed by 5 s in vacuum.", "method": {"slab": "The slab was cut from the crystal at rev-vdW-DF2's lattice (a = 3.497 Å), and is 6.1 Å thick, with its lowest 50% of atoms held. It's a magnet in rev-vdW-DF2, with up to 0.7 μB on an atom, and the learned potentials that proposed its structures take no spin.", "dft": "Plane-wave PAW DFT in our DFT code. Each adsorbed fragment and each step was calculated alone on a slab about 11 to 14 Å wide. Learned potentials proposed poses and paths, and rev-vdW-DF2 gave the structures and the adsorbates' harmonic vibrations. r²SCAN+rVV10, optB88-vdW and RPBE are single points on those. optB88-vdW is close kin to rev-vdW-DF2, so their agreement shows little. RPBE has no dispersion, and can leave a molecule unbound on those structures, which acts as a false barrier to its landing, so its kinetics means little for bulky precursors.", "network": "The steps were listed by rule: the loss of each ligand, the scissions of small fragments, chosen transfers of H and of ligands, and the ways to volatile products. A step outside that list may be faster. A metal complex or silane that any of our cycles doses is taken only in the pose in which it lands, even where a step makes it on the face. Some have a form that is lower by 0.2 to about 2 eV, so such a step can be far too slow. A larger ligand breaks down only by the one or two routes that a rough search with the learned potential PET-MAD found easiest, and takes H in one order. That choice matters: for one Ru precursor, adding other cycles' carbon fragments cut the growth 7 to 600 times, and the precursor's own deposition thousands of times.", "rates": "Harmonic transition-state theory, on the adsorbates' own modes less a saddle's lowest, with those under 50 cm⁻¹ raised to that, and ideal gases with their full entropy. There's no tunnelling, and equivalent paths count once. Diffusion and a molecule's landing in its adsorbed state are assumed to have no barrier. An atom joins or leaves a solid, with no barrier, as a bare adatom. On a flat face a lone one usually lies well above the solid, so the last ligand may leave more easily at a real step or island. A metal atom can also do so with one of the face's O, as at a kink, and in a further run with one halogen. Either can give etching, which may or may not be real. Where DFT's layers of a compound film's own elements, or of Al or Zn, gather into islands, atoms also pass straight between those and the solids, which can speed etching as well as growth, though a step's values are a lone adatom's. Other atoms first have to leave theirs.", "simulation": "Our own mean-field rate equations, with 15 sites a nm² and nothing fitted to measurements, ran from the clean face for up to 100 cycles. Residues can go on building up for thousands, so even a growth that isn't marked as still changing may later fall, or stop. By-products never return, one with a metal, Si or B but no C or H leaves no faster than its vapour pressure in that functional allows (where it isn't also a reactant, and the calculated solids and 100 Pa of O2 can make it up; RPBE's is often many powers of ten above the others', and can give false etching), and the face keeps its structure. In a cycle, residues stay on top and block the face, and a solid that their chemical potentials favour is only noted. The precursor was also run by itself, on the steps that all its cycles on this face share, and once more with its metal's carbides, nitrides, oxides and phosphides free to grow and one atomic layer of the film within reach. Any carbon of its own can also become graphite, with no barrier, in a third such run, and in no other. In those three its own O, and its N except on a nitride, are crowded as its other fragments are. No other solid has a surface of its own, so the model can miss the growth of an oxide that ends a real window. The cycles ended sooner only where they repeated exactly, or were very slow to integrate. Any others are marked as still changing if their deposit varied by over 5% plus 0.005 atoms a nm² in the last 30, unless they swing. A swing's mean can depend on the time steps. Bare foreign adatoms that are under 1e-20 a site name no solid, unless the face also holds islands of them, or bare carbon chains.", "crowding": "A fragment's binding weakens as in DFT's layers of it, or of one with the same two or more atoms other than H, and steeply beyond the densest, which a small cell can make too sharp for a large ligand. Any other, and NH3, is raised by the layer's spreading pressure times its van der Waals footprint, and if it's volatile by at most its binding. Any attraction in DFT's layers is left out, unless single atoms gather into islands. A gas with a calculated vapour pressure counts as volatile above 1e-4 Pa, a sharp switch that can itself start or stop the growth. Only this cycle's own layers lend their curves, so another cycle on this face may crowd the same fragment differently. A molecule that may lie on top of the layer takes almost no room, so one that evaporates slowly can pile up past a layer. A metal complex's saddle is raised as its reactants are, and any other by the mean of its two sides. There are no hydrogen bonds between unlike species, so NH3 and H2O are hindered too much. In 5678 of our rev-vdW-DF2 calculations of a fragment or a saddle in a layer of another, made after this rule was chosen, the mean rise was 0.52 eV, and 0.80 eV by this rule, whose mean error was 0.50 eV (77% of the rises' mean size). 40% of those layers were of O, CO, Cl or F, and 75% on pure metals. A full layer can jam, since a step's products need their whole size in it, which can give a false lack of growth. Growth can be very sensitive to those sizes: making one residue 7% smaller cut one cycle's a hundredfold, and giving fragments that differ only in H their own sizes, in place of one, moved some onsets by over 200 K, in several functionals alike. The model also assumes that H crowds only H, that bare metal atoms crowd only each other, that a co-reactant's own O, N, halogen, Si, B, Al or Zn species crowd only each other (but for O beside a halide or oxide precursor), and that all the rest crowd each other. In DFT's layers those groups do crowd each other. The assumption stands in for a real layer's defects and for reactions on top of it, so the groups' amounts can add up to more than a real face holds. One further run has a single group. Where a layer was calculated in two cells, and its lone fragment binds more strongly in the wider one than in the narrower, that gain is left out, as is any smaller repulsion."}, "checks_against_measurements": ["This model missed our pass mark against published processes (70% of each outcome right, and temperatures within 50 K, better than guessing their median and 75% in order). So did an earlier version, whose cases guided its changes. It ran at its own doses, on flat faces, and is fitted to no case, but wasn't built blind to any. Growth counted, self-limited or not, at any temperature that the paper tried, unless one foreign solid stayed favoured. The figures are rev-vdW-DF2's. Its new cases are too few for a pass. Of 6 processes that grew the metal, it grew it in 3, but all of those are just old cases with one more dose. In 6 that grew an oxide or a nitride, it grew no metal, but nothing else either. For 7 precursors, its temperatures of decomposition were a mean 219 K from the published ones (42% of the absolute temperature; +162 K with its sign), or 120 K (23%; +40 K) if their carbon can become graphite, against 85 K for guessing their median. Many of the published ones are only upper bounds, and one is disputed. On the old cases, which are no test of the changes, it grew the metal in 19 of the 24 that did (RPBE in 4, and rev-vdW-DF2 in 2 if every adsorbate crowds every other), and wrongly in 3 of the 11 that didn't. It was off by 78 K (16%; +58 K) in 18 lowest reported temperatures of growth, against 47 K for guessing, and by 267 K (50%; +255 K) in 8 of decomposition, or 126 K (24%; +37 K) with graphite, against 86 K. Temperatures outside 50 to 650 °C count as those ends, and without graphite 9 of the 15 precursors didn't decompose below 650 °C. Most of the processes that grew the metal burn the ligands of Ru, Rh or Ir, and none confirms the model's growth from a chloride, or of a silicide or an aluminide.", "The model also missed our pass mark on published processes for Co, Cu, Ni, Pt, W and four nitrides, with no silicide or aluminide among them. They were listed beforehand, but the model was then changed after runs on closely related cycles, and a few weren't calculated. In rev-vdW-DF2 it grew the metal in 13 of 15 that did (7 if every adsorbate crowds every other, and 4 in RPBE), though two of those were only a Cu precursor's own decomposition. The count stayed at 13 until more of nitrogen's steps were added, which made it 14, but that came after these results had been seen, so the gain is no test. It grew the metal in just 2 of 12 more that had been set aside as poorer tests. It grew a conducting nitride in 2 of 10 that did, and only from 450 °C. Of 28 that gave an oxide, another nitride or nothing, it wrongly grew the conductor in 11 (4 with that crowding), and nothing in 14. With O₂ or O₃ as the only co-reactant, all 12 processes of Co, Cu, Ni and W really gave oxides, but it gave the metal in 7. It was off by a mean 122 K (23% of the absolute temperature; +89 K with its sign) in 11 lowest reported temperatures of growth, most of all on the nitrides, against 79 K for guessing their median. In 11 temperatures of decomposition, many only bounds and none on Cu or Ni, it was off by 264 K (51%; +264 K), or 135 K (26%; +84 K) with graphite, against 66 K. Those figures count as 650 °C the 2 that didn't grow below that, and the 7 that didn't decompose (1 with graphite).", "Against the tabulated enthalpies of 26 whole reactions of 12 precursors (halides, carbonyls and RuO₄), for each molecule of precursor, the mean absolute error was 1.57 eV (47% of the mean size) in rev-vdW-DF2, 1.59 (47%) in r²SCAN+rVV10, 1.94 (57%) in optB88-vdW and 1.76 (52%) in RPBE. Every one was too far uphill in every method, so the methods' spread doesn't show this error. VASP repeated three of them in all but RPBE, and was a further 0.05 to 0.36 eV uphill (2% to 13% of the error). In rev-vdW-DF2, 93 differences between them of over 0.3 eV (5.1 on average) were 15% off, and 95% had the right sign. So rev-vdW-DF2 missed our pass mark (0.5 eV and 15%). For 3 that burn two precursors' ligands, the mean absolute error was 5.53 eV (8.9% of the mean size) in rev-vdW-DF2, 4.46 (7.1%) in r²SCAN+rVV10, 5.67 (9.1%) in optB88-vdW and 4.88 (7.8%) in RPBE. So rev-vdW-DF2 missed our pass mark (the same).", "Against 15 barriers of small molecules on Ru, Rh, Ir and NiAl, derived from measurements (three are those of functionals that match molecular beams, one of them RPBE), the mean absolute error was 0.41 eV (46% of the mean size) in rev-vdW-DF2, 0.50 (55%) in r²SCAN+rVV10, 0.35 (39%) in optB88-vdW and 0.16 (18%) in RPBE. On average rev-vdW-DF2 put the 7 from the gas 0.56 eV (77%) too low, the 5 splittings on the surface 0.29 eV (31%) too low and the 3 recombinations 0.28 eV (22%) too high. In rev-vdW-DF2, 29 differences between them of over 0.2 eV (0.87 on average) were 58% off, and 86% had the right sign. So rev-vdW-DF2 missed our pass mark (0.2 eV and 25%, with differences under 50% off and 85% right in sign). RPBE met it. Trends between faces are barely tested. No measured case had a halogen, a precursor or a large ligand, or was on Mo or a silicide.", "Against 9 binding energies of H, O and small molecules on Ru, Rh and Ir, derived from measurements, the mean absolute error was 0.33 eV (29% of the mean size) in rev-vdW-DF2, 0.49 (43%) in r²SCAN+rVV10, 0.33 (29%) in optB88-vdW and 0.29 (25%) in RPBE. In rev-vdW-DF2, all of them were too strong. RPBE's error is mostly that of NH₃ and two alkanes, which it binds too weakly or not at all. In rev-vdW-DF2, 7 differences between them of over 0.2 eV (0.61 on average) were 25% off, and 100% had the right sign. So rev-vdW-DF2 missed our pass mark (0.2 eV and 25%, with differences under 50% off and 85% right in sign). Trends between faces are barely tested. No measured case had a halogen, a precursor or a large ligand, or was on Mo or a compound."], "this_network": {"fragments": 65, "steps": {"with a saddle": 73, "with no saddle on their lowest proposed path": 1, "with an estimated top": 5, "dropped, since a fragment of theirs falls apart by itself": 3}, "layers": 9}, "how_steps_are_given": "Each functional's list is the reaction energy and the barrier (electronic, in eV), and log10 of the rate constant per second at 200, 300 and 400 °C. All are for the bare face, and count from reactants that lie apart, so crowding changes them. A rate is the constant times each reactant's coverage, and a landing's is for one site at its dose's pressure. The bonds and the prefactor are rev-vdW-DF2's, and the prefactor goes with the electronic barrier at 300 °C. The lists of fastest steps rank only scissions, chosen transfers and desorption, and not additions or most other reverse steps, which may be faster.", "cycle": {"simulation": "rev-vdW-DF2's at 350 °C", "outcome": "self-limited growth", "its last cycle's balance for each Ni atom, to two figures, without traces but with side reactions, which an endless supply of gas can make huge": "NiCp2(g) + 7.2 H2(g) → Ni(s) + 0.24 CpH(g) + 3.1 C2H4(g) + 2.7 CH4(g)", "route": "One closed route along that cycle's net flows, for one unit of Ni. Others run beside it, so its net reaction needn't be the balance. On balance this route takes up no CH3CH2I.", "net": {"reaction": "NiCp2(g) + 5 H2(g) → Ni(s) + 5 C2H4(g)", "electronic energy, and free energy at 200, 300 and 400 °C with each gas at 1 bar, in eV": {"rev-vdW-DF2": [-1.14, -0.53, -0.55, -0.55], "r²SCAN+rVV10": [-0.98, -0.37, -0.39, -0.39], "optB88-vdW": [-1.29, -0.7, -0.7], "RPBE": [-1.82, -1.21, -1.23, -1.23]}, "by_other_methods": {"about": "Enthalpy at 298 K, partly from measurement. The gases and the solid's free atoms are in each method, in Gaussians, with rev-vdW-DF2's vibrations. The atoms condense by their elements' measured enthalpies of sublimation (CRC Handbook, 2000), and a compound forms from its elements in rev-vdW-DF2. It has no spin–orbit coupling, whose lowering of a heavy atom would put deposition further downhill. No rate or simulation uses it. Against the tabulated enthalpies of 12 reductions of gaseous halides and oxides by H₂, the mean absolute error was 0.46 eV (20% of the mean size) in ωB97M-V, 0.55 (23%) in ωB97M(2) and 0.35 (15%) in CCSD(T). So ωB97M-V missed our pass mark (0.5 eV and 15%). On the 26 reactions by which the slabs' methods were checked, the mean absolute error was 0.72 eV (21% of the mean size) in ωB97M-V, 0.85 (25%) in ωB97M(2) and 0.32 (9.4%) in CCSD(T). On the 3 that burn ligands, the mean absolute error was 1.68 eV (2.7% of the mean size) in ωB97M-V, 1.68 (2.7%) in ωB97M(2) and 0.32 (2.1%) in CCSD(T) (on the 1 that gave a value). No scored case had Rh or Ir. The double hybrid ωB97M(2) can break down on Ni and Co complexes: it gives 4.0 eV for Ni(CO)4 → Ni + 4 CO, over twice CCSD(T)'s 1.9. No scored case had Co.", "enthalpy_at_25_°C_eV": {"CCSD(T)": -0.27, "ωB97M-V": -0.91, "ωB97M(2)": 0.11}}}, "doses": [{"dose": "NiCp2", "sum": "NiCp2(g) → Ni(s) + 3/2 CCHCHC* + CHCCHC* + 5/2 H2(g)", "steps": [{"step": "NiCp2(g) → NiCp2*", "rev-vdW-DF2": [-1.74, 0.0, 3.8, 3.7, 3.7], "r²SCAN+rVV10": [-1.64, 0.0, 3.8, 3.7, 3.7], "optB88-vdW": [-1.64, 0.0, 3.8, 3.7, 3.7], "RPBE": [0.05, 0.05, -1.2, -1.0, -0.8]}, {"step": "NiCp2* → Ni(cyclo[CCHCHCHCH])(Cp)* + H*", "rev-vdW-DF2": [-1.88, 0.82, 5.7, 7.0, 7.9], "r²SCAN+rVV10": [-1.97, 0.91, 4.8, 6.2, 7.3], "optB88-vdW": [-1.82, 0.93, 4.6, 6.1, 7.1], "RPBE": [-1.21, 1.05, 3.4, 5.0, 6.2], "bonds_at_the_saddle": "C–H 1.69 Å", "log10_prefactor": 14.2}, {"step": "Ni(cyclo[CCHCHCHCH])(Cp)* → Ni(Cp)* + cyclo[CCHCHCHCH]*", "note": "Its lowest proposed path only rose, with no saddle, so the barrier is a lower bound for that path.", "rev-vdW-DF2": [0.74, 0.83, 4.6, 6.0, 7.0], "r²SCAN+rVV10": [0.87, 0.87, 4.3, 5.7, 6.7], "optB88-vdW": [0.69, 0.88, 4.1, 5.6, 6.6], "RPBE": [0.42, 1.25, 0.1, 2.3, 3.8], "log10_prefactor": 13.3}, {"step": "Ni(Cp)* → Ni* + (Cp)*", "rev-vdW-DF2": [0.13, 0.41, 8.2, 8.8, 9.2], "r²SCAN+rVV10": [0.18, 0.49, 7.2, 8.0, 8.6], "optB88-vdW": [0.22, 0.5, 7.1, 7.9, 8.5], "RPBE": [0.79, 1.14, 0.3, 2.3, 3.7], "bonds_at_the_saddle": "Ni–C 2.63 Å", "log10_prefactor": 12.3}, {"step": "(Cp)* → CHCHCHCHCH*", "rev-vdW-DF2": [0.52, 0.9, 3.6, 5.2, 6.3], "r²SCAN+rVV10": [0.49, 0.91, 3.6, 5.1, 6.3], "optB88-vdW": [0.61, 0.97, 2.9, 4.6, 5.8], "RPBE": [0.7, 1.02, 2.4, 4.2, 5.4], "bonds_at_the_saddle": "C–C 2.04 Å", "log10_prefactor": 13.2}, {"step": "cyclo[CCHCHCHCH]* → CHCHCHCHC*", "rev-vdW-DF2": [-0.25, 0.58, 7.0, 8.0, 8.7], "r²SCAN+rVV10": [-0.37, 0.61, 6.7, 7.7, 8.5], "optB88-vdW": [-0.23, 0.65, 6.2, 7.4, 8.2], "RPBE": [-0.17, 0.7, 5.7, 6.9, 7.8], "bonds_at_the_saddle": "C–C 1.92 Å", "log10_prefactor": 13.1}, {"step": "CHCHCHCHCH* → CHCHCCHCH* + H*", "rev-vdW-DF2": [-0.2, 0.35, 10.6, 11.0, 11.4], "r²SCAN+rVV10": [0.24, 11.8, 12.1, 12.2], "optB88-vdW": [-0.19, 0.39, 10.2, 10.7, 11.1], "RPBE": [-0.16, 0.39, 10.1, 10.7, 11.1], "bonds_at_the_saddle": "C–H 1.65 Å", "log10_prefactor": 14.1}, {"step": "CHCHCCHCH* → CHCHCCHC* + H*", "rev-vdW-DF2": [0.1, 0.72, 6.6, 7.8, 8.6], "r²SCAN+rVV10": [0.14, 0.75, 6.3, 7.5, 8.4], "optB88-vdW": [0.15, 0.77, 6.0, 7.3, 8.2], "RPBE": [0.17, 0.8, 5.7, 7.0, 7.9], "bonds_at_the_saddle": "C–H 1.79 Å", "log10_prefactor": 14.1}, {"step": "CHCHCHCHC* → CHCCHCHC* + H*", "rev-vdW-DF2": [-0.28, 0.75, 6.7, 7.9, 8.8], "r²SCAN+rVV10": [-0.09, 0.98, 4.2, 5.9, 7.0], "optB88-vdW": [-0.24, 0.76, 6.6, 7.8, 8.6], "RPBE": [0.72, 7.0, 8.2, 9.0], "bonds_at_the_saddle": "C–H 1.52 Å", "log10_prefactor": 14.5}, {"step": "CHCCHCHC* → CCHCHC* + CH*", "rev-vdW-DF2": [0.39, 1.11, 1.4, 3.4, 4.8], "r²SCAN+rVV10": [0.41, 1.06, 1.9, 3.8, 5.2], "optB88-vdW": [0.43, 1.18, 0.7, 2.8, 4.3], "RPBE": [0.55, 1.32, -0.8, 1.6, 3.3], "bonds_at_the_saddle": "C–C 1.93 Å", "log10_prefactor": 13.2}, {"step": "CHCHCCHC* → CCHCCHC* + H*", "rev-vdW-DF2": [0.12, 0.75, 6.4, 7.6, 8.4], "r²SCAN+rVV10": [0.19, 0.8, 5.8, 7.1, 8.0], "optB88-vdW": [0.17, 0.81, 5.8, 7.1, 8.0], "RPBE": [0.2, 0.84, 5.4, 6.8, 7.8], "bonds_at_the_saddle": "C–H 1.80 Å", "log10_prefactor": 14.2}, {"step": "CCHCCHC* → CCHC* + CHC*", "rev-vdW-DF2": [0.48, 1.47, -1.6, 1.1, 3.0], "r²SCAN+rVV10": [0.52, 1.54, -2.3, 0.5, 2.5], "optB88-vdW": [0.52, 1.48, -1.6, 1.1, 2.9], "RPBE": [1.53, -2.2, 0.6, 2.6], "bonds_at_the_saddle": "C–C 2.15 Å", "log10_prefactor": 14.0}, {"step": "CCHC* + CH* → CHCCHC*", "rev-vdW-DF2": [-0.42, 0.84, 4.1, 5.7, 6.8], "r²SCAN+rVV10": [-0.58, 0.83, 4.2, 5.8, 6.9], "optB88-vdW": [-0.39, 0.88, 3.7, 5.4, 6.5], "RPBE": [-0.42, 0.87, 3.8, 5.5, 6.6], "bonds_at_the_saddle": "C–C 1.93 Å", "log10_prefactor": 13.1}, {"step": "2 CHC* → CCHCHC*", "times": "1/2", "rev-vdW-DF2": [1.1, 1.1, 3.2, 4.6], "r²SCAN+rVV10": [-0.21, 1.11, 1.0, 3.1, 4.5], "optB88-vdW": [-0.34, 1.11, 1.0, 3.1, 4.6], "RPBE": [-0.37, 1.12, 0.9, 3.0, 4.5], "bonds_at_the_saddle": "C–C 1.98 Å", "log10_prefactor": 12.8}, {"step": "2 H* → H2*, with no saddle by assumption", "times": "5/2", "note": "Many starts of H2* fell apart as they relaxed on the learned potential PET-MAD, so the simulation lets it split and rejoin with no saddle, beside any path that has one. DFT didn't test that.", "reaction_energy_eV": {"rev-vdW-DF2": 0.82, "r²SCAN+rVV10": 0.85, "optB88-vdW": 0.79, "RPBE": 0.76}}, {"step": "H2* → H2(g)", "times": "5/2", "rev-vdW-DF2": [0.26, 0.26, 11.8, 12.2, 12.4], "r²SCAN+rVV10": [0.35, 0.35, 10.9, 11.4, 11.7], "optB88-vdW": [0.2, 0.2, 12.5, 12.7, 12.9], "RPBE": [0.0, 0.0, 13.0, 13.1, 13.1], "log10_prefactor": 14.4}, {"step": "Ni* → Ni(s)", "reaction_energy_eV": {"rev-vdW-DF2": -1.17, "r²SCAN+rVV10": -1.26, "optB88-vdW": -1.11, "RPBE": -1.05}}]}, {"dose": "H2", "sum": "3/2 CCHCHC* + CHCCHC* + 15/2 H2(g) → 5 C2H4(g)", "steps": [{"step": "H2(g) → H2*", "times": "15/2", "rev-vdW-DF2": [-0.26, 0.0, 5.8, 5.7, 5.7], "r²SCAN+rVV10": [-0.35, 0.0, 5.8, 5.7, 5.7], "optB88-vdW": [-0.2, 0.0, 5.8, 5.7, 5.7], "RPBE": [0.0, 0.0, 4.2, 4.4, 4.5]}, {"step": "H2* → 2 H*, with no saddle by assumption", "times": "15/2", "note": "Many starts of H2* fell apart as they relaxed on the learned potential PET-MAD, so the simulation lets it split and rejoin with no saddle, beside any path that has one. DFT didn't test that.", "reaction_energy_eV": {"rev-vdW-DF2": -0.82, "r²SCAN+rVV10": -0.85, "optB88-vdW": -0.79, "RPBE": -0.76}}, {"step": "CCHCHC* → 2 CHC*", "times": "5/2", "rev-vdW-DF2": [1.38, -0.5, 2.0, 3.8], "r²SCAN+rVV10": [0.21, 1.32, 0.2, 2.5, 4.2], "optB88-vdW": [0.34, 1.45, -1.2, 1.4, 3.3], "RPBE": [0.37, 1.49, -1.6, 1.1, 3.0], "bonds_at_the_saddle": "C–C 1.98 Å", "log10_prefactor": 14.2}, {"step": "CHCCHC* + H* → CH2CCHC*", "rev-vdW-DF2": [0.27, 0.85, 4.1, 5.7, 6.9], "r²SCAN+rVV10": [0.3, 0.83, 4.4, 6.0, 7.0], "optB88-vdW": [0.14, 0.87, 3.9, 5.6, 6.7], "RPBE": [0.12, 0.83, 4.4, 6.0, 7.0], "bonds_at_the_saddle": "C–H 1.36 Å", "log10_prefactor": 13.2}, {"step": "CH2CCHC* + H* → CH3CCHC*", "rev-vdW-DF2": [0.09, 0.52, 7.6, 8.6, 9.3], "r²SCAN+rVV10": [0.1, 0.52, 7.7, 8.7, 9.4], "optB88-vdW": [0.03, 0.56, 7.3, 8.3, 9.1], "RPBE": [-0.1, 7.8, 8.8, 9.5], "bonds_at_the_saddle": "C–H 1.56 Å", "log10_prefactor": 13.2}, {"step": "CH3CCHC* + H* → CH3CHCHC*", "rev-vdW-DF2": [-0.01, 0.55, 7.5, 8.6, 9.3], "r²SCAN+rVV10": [0.07, 0.54, 7.6, 8.7, 9.4], "optB88-vdW": [-0.1, 0.56, 7.4, 8.5, 9.2], "RPBE": [-0.2, 0.52, 7.9, 8.9, 9.5], "bonds_at_the_saddle": "C–H 1.64 Å", "log10_prefactor": 13.4}, {"step": "CH3CHCHC* → CH2CHCHC* + H*", "rev-vdW-DF2": [-0.34, 0.42, 9.1, 9.7, 10.1], "r²SCAN+rVV10": [-0.47, 0.35, 9.8, 10.3, 10.6], "optB88-vdW": [-0.24, 0.53, 8.0, 8.7, 9.3], "RPBE": [-0.06, 0.62, 7.0, 8.0, 8.6], "bonds_at_the_saddle": "C–H 1.34 Å", "log10_prefactor": 13.4}, {"step": "CH2CHCHC* → CHCHCHC* + H*", "rev-vdW-DF2": [0.0, 0.65, 7.4, 8.4, 9.1], "r²SCAN+rVV10": [-0.06, 0.63, 7.6, 8.6, 9.2], "optB88-vdW": [0.1, 0.74, 6.5, 7.7, 8.5], "RPBE": [0.16, 0.76, 6.3, 7.5, 8.3], "bonds_at_the_saddle": "C–H 1.64 Å", "log10_prefactor": 14.1}, {"step": "CHCHCHC* → CCHCHC* + H*", "rev-vdW-DF2": [-0.07, 0.52, 8.8, 9.6, 10.2], "r²SCAN+rVV10": [-0.01, 0.53, 8.8, 9.6, 10.2], "optB88-vdW": [-0.05, 0.57, 8.3, 9.2, 9.9], "RPBE": [-0.03, 0.59, 8.2, 9.1, 9.7], "bonds_at_the_saddle": "C–H 1.60 Å", "log10_prefactor": 14.2}, {"step": "CHC* + H* → C2H2*", "times": "5", "rev-vdW-DF2": [-0.31, 0.82, 5.1, 6.6, 7.7], "r²SCAN+rVV10": [0.84, 4.9, 6.5, 7.6], "optB88-vdW": [-0.34, 0.83, 4.9, 6.5, 7.6], "RPBE": [-0.39, 0.85, 4.8, 6.3, 7.5], "bonds_at_the_saddle": "C–H 1.77 Å", "log10_prefactor": 13.8}, {"step": "C2H2* + H* → CH2CH*", "times": "5", "rev-vdW-DF2": [0.93, 3.0, 4.7, 6.0], "r²SCAN+rVV10": [0.66, 0.91, 3.1, 4.8, 6.0], "optB88-vdW": [0.59, 0.93, 3.0, 4.7, 6.0], "RPBE": [0.53, 0.88, 3.4, 5.1, 6.3], "bonds_at_the_saddle": "C–H 1.27 Å", "log10_prefactor": 12.9}, {"step": "CH2CH* + H* → C2H4*", "times": "5", "rev-vdW-DF2": [-0.02, 0.58, 7.2, 8.3, 9.1], "r²SCAN+rVV10": [-0.04, 0.58, 7.2, 8.4, 9.1], "optB88-vdW": [-0.08, 0.58, 7.1, 8.3, 9.1], "RPBE": [-0.13, 0.57, 7.3, 8.4, 9.2], "bonds_at_the_saddle": "C–H 1.75 Å", "log10_prefactor": 13.4}, {"step": "C2H4* → C2H4(g)", "times": "5", "rev-vdW-DF2": [1.1, 1.1, 5.0, 7.0, 8.3], "r²SCAN+rVV10": [1.29, 1.29, 3.0, 5.3, 6.9], "optB88-vdW": [1.01, 1.01, 5.9, 7.8, 9.0], "RPBE": [0.24, 0.24, 13.0, 13.1, 13.1], "log10_prefactor": 16.7}]}]}, "competing_reactions": {"fastest_steps_of_each_reactant_and_ligand": {"NiCp2*": [{"step": "NiCp2* → Ni(Cp)* + (Cp)*", "note": "Its top isn't a converged saddle, but is held where a learned potential's was.", "rev-vdW-DF2": [-1.81, 0.5, 7.1, 7.9, 8.4], "r²SCAN+rVV10": [-1.78, 0.47, 7.4, 8.1, 8.7], "optB88-vdW": [-1.85, 0.55, 6.5, 7.4, 8.0], "RPBE": [-1.52, 0.67, 5.3, 6.4, 7.2], "log10_prefactor": 12.2}, {"step": "NiCp2* → Ni(cyclo[CCHCHCHCH])(Cp)* + H*", "values": "as above"}, {"step": "NiCp2* + H* → Ni(Cp)* + CpH*", "note": "Its top isn't a converged saddle, but is held where a learned potential's was.", "rev-vdW-DF2": [-1.16, 5.4, 6.5, 7.3], "r²SCAN+rVV10": [-1.06, 0.61, 6.2, 7.2, 7.9], "optB88-vdW": [-1.27, 0.73, 4.9, 6.2, 7.0], "RPBE": [-1.0, 0.9, 3.1, 4.6, 5.7], "log10_prefactor": 12.5}, {"step": "NiCp2* → NiCp2(g)", "rev-vdW-DF2": [1.74, 1.74, -1.2, 2.0, 4.2], "r²SCAN+rVV10": [1.64, 1.64, 0.0, 2.9, 4.9], "optB88-vdW": [1.64, 1.64, -0.1, 2.9, 4.9], "RPBE": [-0.05, 0.0, 13.0, 13.1, 13.1], "log10_prefactor": 17.3}], "CH3CH2I*": [{"step": "CH3CH2I* → CH3CH* + H* + I*", "note": "Its top isn't a converged saddle, but is held where a learned potential's was. In DFT further bonds parted beyond its top. No minimum was found for CH3CHI*, whose pieces stand for it.", "rev-vdW-DF2": [-1.4, 8.9, 9.4, 9.7], "r²SCAN+rVV10": [-1.62, 0.25, 9.3, 9.7, 9.9], "optB88-vdW": [-1.26, 0.33, 8.5, 9.0, 9.4], "RPBE": [-0.99, 6.5, 7.4, 8.0], "log10_prefactor": 11.9}, {"step": "CH3CH2I* → C2H5* + I*", "note": "Its top isn't a converged saddle, but is held where a learned potential's was.", "rev-vdW-DF2": [-1.13, 7.9, 8.8, 9.4], "r²SCAN+rVV10": [-1.47, 0.41, 9.0, 9.6, 10.1], "optB88-vdW": [-1.04, 0.54, 7.6, 8.5, 9.1], "RPBE": [-0.8, 0.75, 5.4, 6.7, 7.6], "log10_prefactor": 13.2}, {"step": "CH3CH2I* → CH3CH2I(g)", "rev-vdW-DF2": [1.1, 1.1, 4.9, 6.8, 8.1], "r²SCAN+rVV10": [1.18, 1.18, 4.0, 6.1, 7.5], "optB88-vdW": [1.11, 1.11, 4.8, 6.7, 8.0], "RPBE": [0.15, 0.15, 13.0, 13.1, 13.1], "log10_prefactor": 16.5}], "H2*": [{"step": "H2* → 2 H*", "rev-vdW-DF2": [-0.82, 0.07, 13.0, 13.1, 13.1], "r²SCAN+rVV10": [-0.85, 0.07, 13.0, 13.1, 13.1], "optB88-vdW": [-0.79, 0.1, 12.8, 12.9, 12.9], "RPBE": [-0.76, 0.09, 12.9, 13.0, 13.0], "bonds_at_the_saddle": "H–H 1.13 Å", "log10_prefactor": 13.7}, {"step": "H2* → H2(g)", "values": "as above"}], "(Cp)*": [{"step": "(Cp)* → CHCHCHCHCH*", "values": "as above"}, {"step": "(Cp)* → cyclo[CCHCHCHCH]* + H*", "rev-vdW-DF2": [0.67, 1.19, 2.2, 4.2, 5.6], "r²SCAN+rVV10": [1.25, 1.6, 3.7, 5.1], "optB88-vdW": [0.72, 1.24, 1.6, 3.7, 5.2], "RPBE": [0.74, 1.28, 1.2, 3.4, 4.9], "bonds_at_the_saddle": "C–H 1.89 Å", "log10_prefactor": 14.7}]}, "the_precursor_alone": {"about": "One dose and purge of the precursor on the clean face at 400 °C, in rev-vdW-DF2's simulation.", "gases_given_off_less_taken_up_per_nm2": {"H2(g)": 4.8, "NiCp2(g)": -1.7, "C2H2(g)": 0.012}, "left_on_each_nm2": {"CCHCHC*": 1.9, "CCHCCHC*": 0.88, "CCHC*": 0.85, "CHCCHC*": 0.72}, "one_of_its_routes": "NiCp2(g) → Ni(s) + 2 CCHCCHC* + 3 H2(g)", "steps": [{"step": "NiCp2(g) → NiCp2*", "values": "as above"}, {"step": "NiCp2* → Ni(Cp)* + (Cp)*", "values": "as above"}, {"step": "Ni(Cp)* → Ni* + (Cp)*", "values": "as above"}, {"step": "(Cp)* → CHCHCHCHCH*", "times": "2", "values": "as above"}, {"step": "CHCHCHCHCH* → CHCHCCHCH* + H*", "times": "2", "values": "as above"}, {"step": "CHCHCCHCH* → CHCHCCHC* + H*", "times": "2", "values": "as above"}, {"step": "CHCHCCHC* → CCHCCHC* + H*", "times": "2", "values": "as above"}, {"step": "2 H* → H2*, with no saddle by assumption", "times": "3", "values": "as above"}, {"step": "H2* → H2(g)", "times": "3", "values": "as above"}, {"step": "Ni* → Ni(s)", "values": "as above"}]}, "by_thermodynamics": {"about": "Each reactant's most favourable overall reaction by itself or with the film, whatever its rate, among the calculated solids and this network's gases, by rev-vdW-DF2's free energy at 300 °C.", "NiCp2": {"reaction": "NiCp2(g) → Ni(s) + 15/2 C(s) + 5/2 CH4(g)", "electronic energy, and free energy at 200, 300 and 400 °C with each gas at 1 bar, in eV": {"rev-vdW-DF2": [-5.53, -6.18, -6.31, -6.42], "r²SCAN+rVV10": [-5.37, -6.02, -6.15, -6.26], "optB88-vdW": [-5.64, -6.3, -6.43, -6.54], "RPBE": [-4.35, -5.0, -5.13, -5.24]}, "agreement": "The functionals agree on the sign at 300 °C, where they differ by up to 1.30 eV, or 22% of its mean size."}, "CH3CH2I": {"reaction": "1/2 Ni(s) + CH3CH2I(g) → 1/2 NiI2(s) + 3/4 C(s) + 5/4 CH4(g)", "electronic energy, and free energy at 200, 300 and 400 °C with each gas at 1 bar, in eV": {"rev-vdW-DF2": [-1.06, -1.09, -1.09, -1.08], "r²SCAN+rVV10": [-1.4, -1.42, -1.42, -1.42], "optB88-vdW": [-1.18, -1.21, -1.21, -1.2], "RPBE": [-0.65, -0.67, -0.67, -0.67]}, "agreement": "The functionals agree on the sign at 300 °C, where they differ by up to 0.75 eV, or 68% of its mean size."}, "H2": "none"}, "decomposition_in_the_gas": {"method": "Single points in Gaussian bases in our DFT code, on PBE0-D3(BJ) structures, for the single steps that a search with the learned potential OrbMol-v2 found likeliest. Saddles have transition-state theory's rates, and bonds that break without one a ceiling, from rejoining at every collision. The rates are for 10 Pa of the vapour in 100 Pa of N2, and are forward ones alone, so less is lost where the products rejoin. Surfaces, chains and routes of several steps aren't counted, and can be far faster. Against 5 measured rates of silanes' and aluminium alkyls' eliminations at high pressure, the rates were off by a mean factor of 18.1 in ωB97M-V, 19.8 in PBE0-D3(BJ) and 86.0 in r²SCAN-D4. As free-energy barriers, in ωB97M-V, 8 differences between them of over 0.2 eV (0.68 on average) were 29% off, and 100% had the right sign. So ωB97M-V missed our pass mark (tenfold, with differences under 50% off and 85% right in sign). No transition metal's rate was checked, nor the slowing at low pressure. These rates aren't in the simulation.", "NiCp2": {"fastest_at_400_°C": "NiCp2 → NiCp + Cp", "doubts": ["Some of these results are doubtful; see the notes after them."], "log10 of a ceiling on the calculated channels' forward rate per second at 200, 300 and 400 °C": {"ωB97M-V": [-16.3, -10.0, -5.5], "PBE0-D3(BJ)": [-17.3, -10.8, -6.2], "r²SCAN-D4": [-20.6, -13.5, -8.5], "ωB97M(2)": [-19.8, -12.8, -7.9], "CCSD(T)": [-20.6, -13.5, -8.5]}, "notes_on_the_results": {"doubts": ["ωB97M-V's energy of NiCp2 → NiCp + Cp is 38 kJ/mol below CCSD(T)'s 390 (both electronic), so the main value is unsure."]}}, "CH3CH2I": {"fastest_at_400_°C": "CH3CH2I → C2H5 + I", "log10 of a ceiling on the calculated channels' forward rate per second at 200, 300 and 400 °C": {"ωB97M-V": [-9.1, -5.1, -2.4], "PBE0-D3(BJ)": [-9.4, -5.3, -2.5], "r²SCAN-D4": [-8.0, -4.2, -1.5], "ωB97M(2)": [-10.2, -6.0, -3.1], "CCSD(T)": [-10.0, -5.8, -3.0]}}, "H2": {"fastest_at_400_°C": "H2 → 2 H", "log10 of a ceiling on the calculated channels' forward rate per second at 200, 300 and 400 °C": {"ωB97M-V": [-39.8, -31.6, -25.8], "PBE0-D3(BJ)": [-38.0, -30.1, -24.5], "r²SCAN-D4": [-39.4, -31.3, -25.6], "ωB97M(2)": [-39.8, -31.6, -25.8], "CCSD(T)": [-40.2, -31.9, -26.1]}}}}, "simulated_growth": {"about": "Simulated every 25 °C. Growth is the metal's atoms a nm² in the last cycle, and counts from 0.15. It's unlimited, as in chemical vapour deposition, if it's over 30 or if a dose of the precursor by itself still deposits over a quarter as much after 200 to 1,900 s of it, on the shared steps, which lack any traps or routes that this cycle's add. That deposit may then still be changing, by tenfold or more. What one reactant deposits otherwise is named at about that share, and etching is a net loss of the metal. Such rates assume an endless supply of gas. Self-limited growth needn't be saturated, since the cycle may clear the residues that stop a reactant by itself. A window is where growth is self-limited, the metal's share of the deposit is within 9 at.% of the film's, the precursor doesn't go on depositing with its residues, and no foreign solid is named. One is named only if it's favoured at the end of every dose (in unlimited growth, of the precursor's), among the elements and the incomplete set of compounds, nearly all binary, that were calculated. The face also has to hold over one atom a nm² of each of its foreign elements, even if only in whole ligands, so a solid may be favoured within a window too. Of several, the one that gains most for each of its atoms is named, though another may be more stable. All four functionals put every checked deposition from a halide, a carbonyl or RuO4 too far uphill, by about half of its enthalpy's mean size, so a lack of growth, or etching, may be false even where they agree.", "doubt": "The precursor's carbon has no sink in the model's main runs, so any that stays shuts the face, and limits the growth by assumption. A lack of deposition by the precursor alone, or a window's upper end, is therefore no sign that it's stable. In the other limit, if its carbon can also become graphite with no barrier, which may be too easy, the precursor alone first goes on depositing at 275 °C in rev-vdW-DF2. Only bare C atoms and chains become graphite, so any other fragments can jam the face, and delay that by over 100 K.", "rev-vdW-DF2": {"outcomes": {"50 to 75 °C": "self-limited growth, with solid C favoured", "100 to 175 °C": "no growth of Ni, with solid C favoured", "200 to 250 °C": "self-limited growth, with solid C favoured", "275 to 650 °C": "self-limited growth"}, "°C": [100, 150, 200, 250, 300, 350, 400], "Ni in a cycle": [0.15, 0.073, 0.32, 1.5, 1.7, 1.7, 1.7], "Ni from the precursor alone, with no sink for its carbon": [0, 0, 0, 0, 0, 0, 0], "Ni from the precursor alone, if its residues can form solids, and its carbon graphite, with no barrier": [0, 0, 0, 0, 2.0, 6.4, 100], "still_changing_in_the_last_cycle": "75 °C", "earlier_cycles_that_did_grow_where_the_last_doesn't,_if_ten_or_more": {"100 °C": 91}, "C left in broken ligands by its first dose": [15, 16, 16, 17, 17, 17, 17]}, "r²SCAN+rVV10": {"outcomes": {"50 °C": "self-limited growth, with solid C favoured", "75 to 150 °C": "self-limited growth", "175 to 225 °C": "self-limited growth, with solid C favoured", "250 to 650 °C": "self-limited growth"}, "°C": [100, 150, 200, 250, 300, 350, 400], "Ni in a cycle": [0.41, 0.42, 1.7, 1.7, 1.7, 1.7], "Ni from the precursor alone, with no sink for its carbon": [0.0055, 0, 0, 0, 0, 0, 0], "Ni from the precursor alone, if its residues can form solids, and its carbon graphite, with no barrier": [0.0056, 0, 0, 1.1, 3.1, 33, 460], "C left in broken ligands by its first dose": [13, 16, 17, 17, 17, 17, 17]}, "optB88-vdW": {"outcomes": {"50 °C": "self-limited growth, with solid C favoured", "75 to 125 °C": "no growth of Ni, with solid C favoured", "150 to 250 °C": "self-limited growth, with solid C favoured", "275 to 650 °C": "self-limited growth"}, "°C": [100, 150, 200, 250, 300, 350, 400], "Ni in a cycle": [0.12, 0.21, 0.34, 0.81, 1.6, 1.7, 1.7], "Ni from the precursor alone, with no sink for its carbon": [0, 0, 0, 0, 0, 0, 0], "Ni from the precursor alone, if its residues can form solids, and its carbon graphite, with no barrier": [0, 0, 0, 0, 1.9, 6.5, 92], "still_changing_in_the_last_cycle": "75 °C", "earlier_cycles_that_did_grow_where_the_last_doesn't,_if_ten_or_more": {"75 °C": 68}, "C left in broken ligands by its first dose": [14, 16, 16, 16, 16, 17, 17]}, "RPBE": {"outcomes": {"50 to 650 °C": "no growth of Ni"}, "°C": [100, 150, 200, 250, 300, 350, 400], "Ni in a cycle": [0, 0, 0, 0, 0, 0, 0], "Ni from the precursor alone, with no sink for its carbon": [0, 0, 0, 0, 0, 0, 0], "Ni from the precursor alone, if its residues can form solids, and its carbon graphite, with no barrier": [0, 0, 0, 0, 0, 0, 0], "C left in broken ligands by its first dose": [0, 0, 0, 0, 0, 0, 0], "at_400_°C_where_the_cycles_give_no_growth": {"left_on_each_nm2": {"I*": 2.5}}}, "rev-vdW-DF2, if every adsorbate crowds every other": {"50 to 75 °C": "self-limited growth", "100 to 250 °C": "self-limited growth, with solid C favoured", "275 to 650 °C": "self-limited growth"}, "rev-vdW-DF2, if a metal atom can join or leave the film with one halogen, as at a kink": {"50 to 75 °C": "self-limited growth, with solid C favoured", "100 to 175 °C": "no growth of Ni, with solid C favoured", "200 to 250 °C": "self-limited growth, with solid C favoured", "275 to 650 °C": "self-limited growth"}}, "one_simulated_cycle": {"about": "Cycle 21 of rev-vdW-DF2's simulation at 350 °C, on each nm². Only the largest amounts are given.", "doses": [{"dose": "NiCp2", "gases_given_off_less_taken_up": {"H2(g)": 4.7, "NiCp2(g)": -1.7}, "left_after_its_purge": {"I*": 4.7, "CCHCHC*": 1.6, "CHCCHC*": 1.1, "CCHCCHC*": 0.8, "CCHC*": 0.71}}, {"dose": "CH3CH2I", "gases_given_off_less_taken_up": {"CH3CH2I(g)": -0.038, "H2(g)": 0.032, "C2H4(g)": 0.017}, "left_after_its_purge": {"I*": 4.8, "CCHCHC*": 1.9, "CHCCHC*": 0.92, "CCHCCHC*": 0.75}}, {"dose": "H2", "gases_given_off_less_taken_up": {"H2(g)": -17, "C2H4(g)": 5.2, "CH4(g)": 4.7, "CpH(g)": 0.41, "HI(g)": 0.037}, "left_after_its_purge": {"I*": 4.7}}]}, "simulated_window_up_to_400_°C": {"rev-vdW-DF2": "275 to 400 °C", "r²SCAN+rVV10": "75 to 150 and 250 to 400 °C", "optB88-vdW": "275 to 400 °C", "RPBE": "none", "agreement": "The functionals disagree on whether there is one.", "rev-vdW-DF2, if every adsorbate crowds every other": "50 to 75 and 275 to 400 °C", "rev-vdW-DF2, if a metal atom can join or leave the film with one halogen, as at a kink": "275 to 400 °C", "what the precursor's own deposition leaves of each window if its carbon can also become graphite with no barrier": {"rev-vdW-DF2": "none", "r²SCAN+rVV10": "75 to 150 °C", "optB88-vdW": "none"}, "caveat": "Within rev-vdW-DF2's window, a long dose of the precursor by itself favours solid C. It might go on decomposing on that solid, which the model can't show, so a real window may end far lower.", "solids_within_a_cycle": "At 350 °C rev-vdW-DF2 favours solid C after NiCp2, by 1.06 eV an atom; and C after CH3CH2I, by 1.06 eV an atom. The model keeps such atoms on top, for another dose to remove, so a real film may be less pure, or that solid.", "self-limited growth, without the window's other conditions": {"rev-vdW-DF2": "50 to 75 and 200 to 400 °C", "r²SCAN+rVV10": "50 to 400 °C", "optB88-vdW": "50 and 150 to 400 °C", "RPBE": "none"}}}